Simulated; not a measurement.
{"formula": "TlNO3", "space_group": "Pnma", "property": "surface energy and band edges", "of": {"face": "(0 1 0)", "termination": "half a plane of Tl, with O at 0.86 Å, N2O4 at 1.95 Å, O at 3.04 Å, 2 Tl at 3.93 Å and O at 4.83 Å beneath it as cut"}, "method": {"name": "r²SCAN on a slab, with HSE06 for the band edges that are marked so", "program": "dft", "known_error": "In our tests on ten faces, ionisation energies were on average 0.4 eV off in HSE06 and 0.8 in r²SCAN, and up to 1.1 and 1.7 too low (MgO), and seven faces' affinities 0.3 and 0.4 eV off on average, and up to 0.9 and 1.2; the surface energy is untested."}, "notes": ["The cut leaves half of one plane on each side, and a face that ends in a whole plane can have very different values.", "The cut breaks 21.1 Tl–O (2.91 to 3.05 Å) bonds per nm², besides 10.5 Tl–O (3.42 to 3.50 Å) contacts, for the two new faces together.", "The slab is bare and stoichiometric. A learned potential (PET-OMat) chose its cut and starting positions, from which r²SCAN relaxed it, with its middle held. A reconstruction may have been missed.", "The remaining notes are on the crystal's structure and ground state.", "The gap in r²SCAN is typically 20 to 30% too narrow, by our tests."], "caution": "Some of these results are doubtful; see the notes after them.", "structure": {"cell": {"a": 12.215, "b": 7.941, "c": 6.21}, "sites": [["Tl", "8d", 0.1261, 0.0047, 0.2094], ["N", "4c", 0.109, 0.25, 0.7367], ["N", "4c", 0.3608, 0.25, 0.1641], ["O", "4c", 0.0384, 0.25, 0.8866], ["O", "4c", 0.2917, 0.25, 0.011], ["O", "4c", 0.3265, 0.25, 0.3529], ["O", "4c", 0.4604, 0.25, 0.1201], ["O", "8d", 0.1428, 0.1128, 0.6655]], "relaxed_in": "r²SCAN", "starting_structure": "a measured one from the Crystallography Open Database", "slab": {"atoms": 120, "thickness_A": 23.8, "surface_cell": {"a": 6.21, "b": 12.21, "gamma": 90.0}}}, "values": {"surface_energy_J_per_m2": 0.17, "ionisation_energy_eV": 6.15, "electron_affinity_eV": 2.81, "ionisation_energy_hse06_eV": 6.89, "electron_affinity_hse06_eV": 2.35, "gap_at_face_eV": 3.35, "tensile_surface_stress_averaged_over_directions_N_per_m": 0.4, "outer_atoms_move_out_from_slab_middle_A": {"Tl": -0.2}}, "ground_state": {"method": "r²SCAN", "program": "dft", "energy_above_hull_meV_per_atom": 0, "magnetic_order": "none"}, "notes_on_the_results": {"notes": ["Relaxing moves O atoms by up to 1.7 Å, so the values are of a face that has rearranged, and may no longer end as it was cut.", "The values leave out spin–orbit coupling, which takes the crystal's gap from 3.35 to 3.25 eV, and can move both band edges.", "Another cut of this face, which the learned potential puts about as low or lower, wasn't calculated to the end or failed a check."]}, "run_times": {"this_property": ["The learned potential PET-OMat, first guess at the structure, which DFT may not use (40 atoms): 11 s on 4 vCPUs (Intel Xeon).", "The learned potential PET-OMat, screening and relaxations of candidate slabs, 4 runs: from 3.8 min (at most 128 atoms, 1 face) to 23 min (at most 128 atoms, 12 faces) on 16 vCPUs, summing to 42 min.", "r²SCAN relaxation in a fixed cell, 5 runs (cell with vacuum): from 30 s (80 atoms, 9 k-points, 6 steps) to 1.9 min (200 atoms, 4 k-points, 6 steps) on 16 vCPUs (AMD EPYC), summing to 5.3 min.", "r²SCAN single point, 7 runs (cell with vacuum): from 7 s (80 atoms, 2 k-points) to 75 s (200 atoms, 4 k-points) on 16 vCPUs (AMD EPYC), summing to 4.2 min.", "r²SCAN single point, 2 runs (40 atoms, 4 k-points, cell with vacuum): 22 to 23 s each on 4 vCPUs.", "r²SCAN single point, 7 runs: from 16 s (40 atoms, 24 k-points) to 2.9 min (80 atoms, 8 k-points, cell with vacuum) on 4 vCPUs, summing to 6.9 min.", "r²SCAN single point with band energies, 4 runs (cell with vacuum): from 47 s (80 atoms, 12 k-points, bands at 16 k-points) to 3.8 min (200 atoms, 4 k-points, bands at 12 k-points) on 16 vCPUs (AMD EPYC), summing to 7.0 min.", "r²SCAN single point with band energies (40 atoms, 12 k-points, bands at 1 k-point): 19 s on 4 vCPUs (Intel Xeon).", "HSE06 single point with band energies (40 atoms, 12 k-points, bands at 2 k-points): 36 s on 16 vCPUs (AMD EPYC).", "HSE06 single point, 4 runs (cell with vacuum): from 14 s (40 atoms, 4 k-points) to 2.3 min (120 atoms, 2 k-points) on 16 vCPUs (AMD EPYC), summing to 3.8 min.", "r²SCAN relaxation in a fixed cell (80 atoms, 6 k-points, cell with vacuum, 7 steps): 5 s on one H100 GPU.", "r²SCAN relaxation in a fixed cell (80 atoms, 6 k-points, cell with vacuum, 12 steps): 98 s on 16 vCPUs (AMD EPYC).", "r²SCAN relaxation in a fixed cell, 2 runs (40 atoms, 9 k-points, cell with vacuum): 55 s (12 steps) and 82 s (11 steps) on 4 vCPUs.", "r²SCAN single point with band energies (40 atoms, 18 k-points, bands at 1 k-point): 13 s on 4 vCPUs (AMD EPYC 9R45).", "Together these used 18 vCPU-hours and 5 s of an H100.", "These runs were for 5 cuts of its faces together."]}}